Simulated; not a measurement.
{"material": "amorphous Hf₇₉Ba₁₂Al₉ oxide", "family": "amorphous high-κ oxides", "design": {"base": "Hf", "second": "Ba", "second_percent": 12, "third": "Al", "third_percent": 9, "fourth": null, "fourth_percent": 0, "nitrogen": 0}, "nominal_atomic_percent": {"Al": 3.17, "Ba": 4.23, "Hf": 27.87, "O": 64.73}, "method": "One cell of this glass, which learned potentials quenched from the melt and DFT then relaxed. One cell's values scatter about the glass's. Springs kept the hot anions from pairing. So fast a quench leaves more disorder than a real glass has, and the composition may really crystallise or unmix. VASP then calculated the cells in r²SCAN+rVV10 at one k-point, without spin. A cell counts as relaxed if no force is over 0.15 eV/Å. A learned potential proposes how the ions follow a strain or a field, and directions in which it slides are pinned. That can leave one cell's modulus a fifth too high. The moduli are Voigt's averages, an upper bound. Neighbours are counted within 1.32 times the cation's usual distance to its three nearest anions, and their means are over the cations. The mean bond length averages each kind of bond's median. The formation energy is from the elements' crystals and molecules, whose runs had their own cutoff and k-meshes, with no correction. The electrons' responses are plain r²SCAN's. The spectrum is of independent electrons on a finer mesh, with the empty bands raised by HSE06's shift. Tauc's line is fitted where α is 30,000 to 200,000 per cm, and no gap is given where it ends well below the cells' lowest transitions. The index is at 633 nm, from ε∞ in a finite field, with that spectrum's dispersion.", "check_against_measurements": {"summary": "Against measurements on dense films and bulk glasses of oxides and oxynitrides, this method's mean error, and its root-mean-square error in a change, were: density 1% low and 5% (45 cases); Young's modulus 18% low and 21% (29 cases); index 1% high and 3% (34 cases); dielectric constant κ 3% low and 37% (76 cases); Tauc gap 13% low and 23% (31 cases, and 1 with no value). Over amorphous materials of all sorts, they were 1% high and 2% for 50 bond lengths, and 1% high and 13% for 53 coordination numbers. No formation energy or thermal conductivity was compared.", "properties": {"density": {"bar": "met", "least_change_taken_as_resolved": "12%"}, "Young's modulus": {"bar": "missed, with an error in a change of 21% (23% among films), against a bar of 11% and 64% for predicting no change", "least_change_taken_as_resolved": "26%"}, "refractive index": {"bar": "missed, with an error in a change of 4.1% among films, against a bar of 3.5% and 19% for predicting no change", "least_change_taken_as_resolved": "7%"}, "dielectric constant κ": {"bar": "missed, with an error in a change of 37% (45% among films), against a bar of 15% and 90% for predicting no change", "least_change_taken_as_resolved": "57%"}, "Tauc gap": {"bar": "missed, with an error in a change of 23%, against a bar of 9% and 39% for predicting no change", "least_change_taken_as_resolved": "26%"}, "mean bond length": {"bar": "missed, with an error in a change of 2.7% among films, against a bar of 2% and 22% for predicting no change", "least_change_taken_as_resolved": "4%"}, "mean coordination number": {"bar": "missed, with an error in a change of 13% (15% among films), against a bar of 10% and 69% for predicting no change", "least_change_taken_as_resolved": "17%"}}}, "atoms_in_the_cell": {"Al": 4, "Ba": 4, "Hf": 28, "O": 66}, "density_g_per_cm3": 8.37, "youngs_modulus_gpa": 118.637, "mean_coordination": 6.333, "mean_bond_length_angstrom": 2.182, "formation_energy_ev_per_atom": -3.625, "bulk_modulus_gpa": 115.767, "shear_modulus_gpa": 44.627, "failures": [], "structure_from_the_learned_potential": {"cubic_cell_side_angstrom": 11.046, "positions_angstrom": {"Al": [[6.712, 2.557, 5.885], [1.335, 2.146, 8.451], [7.279, 1.196, 1.32], [0.303, 3.519, 10.976]], "Ba": [[3.306, 5.386, 9.719], [7.123, 0.714, 8.872], [0.557, 7.166, 7.54], [3.619, 1.834, 0.089]], "Hf": [[9.597, 3.979, 2.248], [9.537, 1.388, 5.396], [4.806, 10.705, 6.26], [4.743, 1.099, 3.453], [6.414, 5.223, 7.687], [2.078, 10.13, 1.726], [10.443, 10.676, 8.272], [7.001, 3.951, 10.963], [8.803, 6.879, 9.686], [1.74, 4.906, 2.082], [3.841, 5.598, 5.548], [1.587, 10.853, 5.592], [7.495, 10.124, 3.205], [9.383, 9.472, 0.448], [6.235, 7.818, 5.738], [9.424, 3.512, 8.133], [3.646, 2.487, 6.757], [9.049, 5.261, 5.029], [9.726, 9.001, 5.432], [5.292, 8.148, 8.987], [4.459, 6.631, 2.389], [2.567, 8.198, 4.449], [6.216, 3.815, 3.17], [7.618, 6.968, 1.642], [2.639, 10.051, 8.947], [10.69, 0.891, 2.324], [0.947, 3.206, 4.758], [4.981, 9.393, 0.79]], "O": [[6.411, 1.961, 11.005], [7.735, 8.75, 4.8], [8.871, 0.322, 1.474], [1.976, 3.74, 0.273], [4.622, 7.559, 4.597], [10.127, 3.589, 6.001], [1.073, 0.616, 9.272], [7.497, 3.532, 7.262], [4.861, 2.693, 2.2], [3.221, 9.516, 5.936], [10.302, 8.065, 10.201], [0.631, 1.208, 4.323], [10.592, 10.874, 6.157], [2.422, 6.839, 6.015], [3.363, 8.418, 2.21], [2.926, 2.91, 8.597], [10.902, 4.718, 3.755], [10.419, 2.484, 1.0], [4.965, 7.553, 10.869], [7.64, 3.675, 4.663], [6.134, 5.378, 1.58], [2.582, 6.256, 3.511], [9.759, 2.38, 3.507], [5.774, 4.609, 9.534], [10.959, 4.956, 1.026], [5.496, 1.561, 6.957], [4.797, 4.242, 6.867], [6.028, 8.074, 2.252], [7.312, 6.098, 5.927], [4.105, 10.998, 1.904], [8.45, 3.265, 9.817], [5.934, 9.267, 7.159], [9.478, 5.543, 8.288], [7.709, 1.094, 5.818], [7.035, 6.981, 8.657], [3.442, 0.988, 5.168], [9.677, 1.497, 7.709], [2.915, 9.965, 10.936], [5.337, 2.683, 4.726], [7.824, 8.139, 10.997], [0.046, 9.904, 1.521], [9.475, 9.007, 7.411], [8.505, 5.638, 3.048], [3.529, 0.339, 7.816], [0.701, 8.819, 5.172], [5.628, 10.417, 4.427], [9.232, 10.613, 9.849], [8.675, 8.62, 2.285], [2.112, 10.132, 3.731], [7.746, 3.189, 1.746], [5.305, 9.953, 9.82], [3.307, 8.165, 8.708], [5.021, 6.682, 7.107], [1.524, 0.969, 1.625], [1.111, 9.658, 7.755], [2.038, 3.32, 3.125], [3.315, 5.666, 1.124], [9.891, 6.958, 5.476], [2.547, 3.998, 5.71], [1.444, 1.855, 6.677], [4.993, 5.239, 3.874], [0.212, 3.358, 9.195], [6.791, 1.087, 3.031], [6.659, 10.429, 1.203], [9.307, 10.741, 4.031], [8.367, 5.602, 0.158]]}}, "structure_relaxed_by_dft": {"cubic_cell_side_angstrom": 11.001, "positions_angstrom": {"Al": [[6.68, 2.517, 5.863], [1.33, 2.132, 8.426], [7.244, 1.213, 1.3], [0.301, 3.504, 10.93]], "Ba": [[3.248, 5.39, 9.669], [7.082, 0.721, 8.846], [0.589, 7.14, 7.513], [3.608, 1.81, 0.05]], "Hf": [[9.569, 3.979, 2.225], [9.48, 1.391, 5.38], [4.81, 10.676, 6.227], [4.659, 1.097, 3.421], [6.394, 5.181, 7.652], [2.066, 10.058, 1.739], [10.399, 10.63, 8.253], [6.958, 3.968, 10.925], [8.781, 6.912, 9.602], [1.732, 4.886, 2.082], [3.824, 5.551, 5.499], [1.582, 10.789, 5.613], [7.449, 10.118, 3.202], [9.343, 9.46, 0.461], [6.231, 7.766, 5.726], [9.387, 3.496, 8.109], [3.627, 2.474, 6.733], [9.03, 5.233, 4.998], [9.69, 8.972, 5.41], [5.255, 8.101, 8.91], [4.47, 6.581, 2.387], [2.6, 8.172, 4.433], [6.205, 3.752, 3.155], [7.592, 6.947, 1.607], [2.646, 10.006, 8.914], [10.659, 0.887, 2.34], [0.923, 3.17, 4.743], [4.956, 9.342, 0.767]], "O": [[6.361, 1.975, 10.953], [7.698, 8.742, 4.789], [8.828, 0.343, 1.479], [1.97, 3.706, 0.297], [4.64, 7.524, 4.568], [10.093, 3.586, 5.991], [1.078, 0.604, 9.261], [7.461, 3.476, 7.244], [4.798, 2.698, 2.179], [3.233, 9.465, 5.936], [10.3, 8.082, 10.169], [0.61, 1.175, 4.331], [10.524, 10.818, 6.15], [2.428, 6.814, 5.99], [3.333, 8.356, 2.215], [2.91, 2.91, 8.575], [10.868, 4.724, 3.729], [10.387, 2.474, 1.008], [4.971, 7.504, 10.798], [7.627, 3.618, 4.657], [6.123, 5.337, 1.554], [2.628, 6.181, 3.533], [9.762, 2.409, 3.515], [5.729, 4.602, 9.493], [10.911, 4.957, 0.994], [5.474, 1.557, 6.946], [4.793, 4.218, 6.823], [5.995, 8.037, 2.222], [7.29, 6.047, 5.901], [4.088, 10.932, 1.87], [8.424, 3.275, 9.797], [5.923, 9.237, 7.128], [9.426, 5.528, 8.241], [7.648, 1.026, 5.78], [7.01, 6.967, 8.595], [3.412, 0.989, 5.159], [9.623, 1.486, 7.678], [2.882, 9.863, 10.901], [5.301, 2.651, 4.711], [7.801, 8.143, 10.929], [0.038, 9.861, 1.561], [9.435, 8.942, 7.412], [8.458, 5.62, 3.028], [3.489, 0.354, 7.752], [0.706, 8.789, 5.146], [5.582, 10.393, 4.378], [9.178, 10.604, 9.821], [8.624, 8.597, 2.279], [2.15, 10.101, 3.74], [7.73, 3.167, 1.727], [5.218, 9.923, 9.75], [3.258, 8.105, 8.669], [5.002, 6.66, 7.096], [1.535, 0.952, 1.644], [1.12, 9.635, 7.7], [2.017, 3.289, 3.117], [3.293, 5.663, 1.112], [9.846, 6.937, 5.461], [2.531, 3.969, 5.687], [1.418, 1.838, 6.662], [5.036, 5.213, 3.869], [0.218, 3.347, 9.155], [6.726, 1.128, 3.003], [6.632, 10.394, 1.189], [9.283, 10.715, 4.004], [8.329, 5.617, 0.114]]}}, "run_times": ["melt and quench on the learned potential PET-MAD-S 1.6 (with VASP's single points, to correct its pressure), 6 runs (97 to 102 atoms): 4,126 to 6,761 s each on 4 vCPUs (AMD EPYC, Intel Xeon).", "r²SCAN+rVV10 relaxation in VASP, 6 runs (97 to 102 atoms): 320 to 1,009 s each on 16 vCPUs (AMD EPYC, Intel Xeon).", "r²SCAN response to a field in VASP, 4 runs (97 to 102 atoms): 936 to 2,344 s each on 16 vCPUs (AMD EPYC, Intel Xeon).", "r²SCAN+rVV10 force constants in VASP, 4 runs (97 to 102 atoms): 628 to 1,338 s each on 16 vCPUs (AMD EPYC).", "r²SCAN+rVV10 elastic constants in VASP, 6 runs (97 to 102 atoms): 960 to 1,718 s each on 16 vCPUs (AMD EPYC, Intel Xeon).", "HSE06 levels in VASP, 4 runs (97 to 102 atoms): 270 to 395 s each on 16 vCPUs (AMD EPYC).", "r²SCAN optical spectrum in VASP, 4 runs (97 to 102 atoms): 654 to 1,314 s each on 16 vCPUs (AMD EPYC)."]}